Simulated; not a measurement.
{"formula": "TaBO4", "space_group": "I4_1/amd", "property": "electric field gradients and quadrupole couplings", "method": {"name": "r²SCAN", "program": "dft", "known_error": "In our tests on 74 crystals, 83 quadrupole couplings of various elements lay typically 10% from the measured ones, and within 25% four times in five, though small ones can be far off."}, "notes": ["The gradients are for atoms at rest. Vzz is the tensor's principal value of largest size. A coupling is the size of eQVzz/h, for the isotope's tabulated quadrupole moment Q (Stone, IAEA, INDC(NDS)-0833, 2021).", "Spin–orbit coupling is left out, which can move the gradients at and beside Ta. In our tests it moved some heavy elements' by next to nothing, and Bi's in Bi₂Se₃ by over half.", "The remaining notes are on the crystal's structure and ground state.", "In a wide-gap oxide of Ti, V, Nb, Ta, Mo or W, the gap in r²SCAN is typically 0 to 15% below the measured edge of absorption, by our tests."], "caution": "Some of these results are doubtful; see the notes after them.", "values": {"sites": {"Ta": {"Vzz_1e21_V_per_m2": -4.16, "asymmetry": 0.0, "isotope": "181Ta", "quadrupole_coupling_size_MHz": 319, "highest_NQR_line_MHz": 68.4}, "B": {"Vzz_1e21_V_per_m2": -0.053, "asymmetry": 0.0, "Vzz_axis": "along c", "isotope": "11B", "quadrupole_coupling_size_MHz": 0.052, "highest_NQR_line_MHz": 0.026}, "O": {"Vzz_1e21_V_per_m2": -6.58, "asymmetry": 0.96, "isotope": "17O", "quadrupole_coupling_size_MHz": 4.07, "highest_NQR_line_MHz": 1.09}}}, "structure": {"origin_choice": 2, "cell": {"a": 6.223, "c": 5.481}, "sites": [["Ta", "4a", 0, 0.75, 0.125], ["B", "4b", 0, 0.25, 0.375], ["O", "16h", 0, 0.0715, 0.1997]], "relaxed_in": "r²SCAN", "starting_structure": "a measured one from the Crystallography Open Database"}, "ground_state": {"method": "r²SCAN", "program": "dft", "energy_above_hull_meV_per_atom": 0, "magnetic_order": "none"}, "notes_on_the_results": {"notes": ["By Löwdin's projections, B's p orbital along the axis of Vzz holds 0.60 electrons, and the two across it 0.59 each on average. These counts move charge from anions to cations, so they compare only between sites with like neighbours, and to about 0.03 electron. So small an imbalance says little about the gradient.", "Where the asymmetry is near 1, Vzz's sign and axis say little."]}, "run_times": {"this_property": ["r²SCAN single point with electric field gradients (12 atoms, 7×7×7 k-mesh): 4 s on 4 vCPUs (AMD EPYC).", "r²SCAN single point (12 atoms, 7×7×7 k-mesh): 5 s on 4 vCPUs (AMD EPYC).", "Together these used 36 vCPU-seconds."]}}